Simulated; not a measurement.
{"formula": "Zr3TiZn4", "space_group": "P4/mmm", "property": "relaxed structure and formation energy", "method": {"name": "r²SCAN", "program": "dft", "known_error": "On alloys and other crystals with few anions or none in our tests, it missed measured formation enthalpies by 0.05 eV per atom and volumes by 1.5% on average. Its competing phases and elements may have used one too. Put on one zero, their energies agreed within 0.13 meV per atom in nine of ten, but about one magnetic run in fifty ended in another state."}, "notes": ["A learned potential took the relaxation's first steps, and DFT finished it. No distortion of lower symmetry was looked for, except any that an order of spins or orbitals brings, so the crystal may be unstable against one.", "The hull is built from a list of measured and predicted phases of these elements, in the same method. Most of those were relaxed by a learned potential and then loosely by DFT, which in a few left the potential's cell as it was.", "In our tests the cohesive energies of 22 transition metals missed by 0.4 eV per atom on average, and a compound carries its elements' errors in proportion.", "The states at the Fermi level are averaged over about 0.1 eV.", "A label such as Zr1 counts that element's sites, in the structure's order.", "The formation energy is relative to ω-Zr (lower in r²SCAN than its usual form), ω-Ti (lower in r²SCAN than its usual form) and hcp Zn.", "Our list of phases has no other structure of this formula, so none was compared."], "caution": "Some of these results are doubtful; see the notes after them.", "structure": {"cell": {"a": 3.271, "c": 13.136}, "sites": [["Zr", "1a", 0, 0, 0], ["Zr", "2g", 0, 0, 0.258], ["Ti", "1b", 0, 0, 0.5], ["Zn", "2h", 0.5, 0.5, 0.129], ["Zn", "2h", 0.5, 0.5, 0.3909]], "relaxed_in": "r²SCAN", "before_relaxation": {"source": "a calculated one from the Alexandria database", "space_group": "P4/mmm", "cell": {"a": 3.284, "c": 13.255}, "sites": [["Zr", "1a", 0, 0, 0], ["Zr", "2g", 0, 0, 0.258], ["Ti", "1b", 0, 0, 0.5], ["Zn", "2h", 0.5, 0.5, 0.1293], ["Zn", "2h", 0.5, 0.5, 0.3908]]}}, "values": {"formation_energy_eV_per_atom": -0.294, "energy_above_hull_meV_per_atom": 14, "cohesive_energy_eV_per_atom": 3.75, "band_gap_eV": 0.0, "states_at_fermi_level_per_eV_per_atom": 0.19, "unenhanced_sommerfeld_coefficient_mJ_per_K2_per_mol_of_atoms": 0.46, "density_g_per_cm3": 6.89, "volume_Å3_per_atom": 17.57, "magnetic_order": "antiferromagnetic", "kind_of_order_is_decided_in_this_method": false, "net_moment_μB_per_formula_unit": 0.0, "dimensions_of_bonding": 3, "is_polar": false, "nearest_neighbours_Å": {"Ti–Zn": 2.72, "Zr–Zn": 2.87}, "neighbours": {"Zr1": "8 Zn at 2.87 Å and 6 Zr (4 at 3.27 and 2 at 3.39 Å)", "Zr2": "8 Zn (4 at 2.87 and 4 at 2.90 Å), 1 Ti at 3.18 Å and 5 Zr (4 at 3.27 and 1 at 3.39 Å)", "Ti": "8 Zn at 2.72 Å, 2 Zr at 3.18 Å and 4 Ti at 3.27 Å", "Zn1": "8 Zr at 2.87 Å and 4 Zn at 3.27 Å", "Zn2": "4 Ti at 2.72 Å, 5 Zn (1 at 2.87 and 4 at 3.27 Å) and 4 Zr at 2.90 Å"}, "lowest_mixture_of_other_formulas": [{"formula": "ZrZn", "space_group": "Pm-3m", "share_of_atoms": 0.75, "formation_energy_eV_per_atom": -0.322, "structure_is_from": "the Materials Project"}, {"formula": "TiZn", "space_group": "P4/mmm", "share_of_atoms": 0.25, "formation_energy_eV_per_atom": -0.263, "structure_is_by_analogy": true}], "energy_above_that_mixture_meV_per_atom": 14}, "notes_on_the_results": {"notes": ["The relaxed crystal is itself among the listed phases, one from Alexandria.", "The magnetic order is undecided, since the lowest states are too close to rank with confidence. Only some starts reach its moments, and DFT often gives such a metal moments that the real one lacks, so this one's may not be real.", "It has no gap, as the valence and conduction bands overlap, by at least 0.29 eV."]}, "run_times": {"relaxation_and_ground_state": ["The learned potential PET-MAD, first guess at the structure, which DFT may not use (8 atoms): 15 s on 4 vCPUs (AMD EPYC).", "r²SCAN single point, 11 runs: from 9 s (8 atoms, 288 k-points, light settings) to 37 s (16 atoms, 144 k-points, spin-polarised, light settings) on 4 vCPUs (AMD EPYC), summing to 3.7 min.", "r²SCAN single point, 3 runs (16 atoms, spin-polarised): from 15 s (144 k-points, light settings) to 46 s (392 k-points) on 16 vCPUs (AMD EPYC), summing to 77 s.", "r²SCAN relaxation, 2 runs (8 atoms, 256 k-points): 15 s (4 steps) and 17 s (5 steps) on 4 vCPUs (AMD EPYC).", "r²SCAN relaxation (16 atoms, 392 k-points, spin-polarised, 4 steps): 89 s on 16 vCPUs (AMD EPYC).", "r²SCAN single point with band energies, 3 runs (16 atoms, 392 k-points, spin-polarised): from 51 s (bands at 31 k-points) to 67 s (bands at 147 k-points) on 16 vCPUs (AMD EPYC), summing to 2.9 min.", "Together these used 1.8 vCPU-hours."]}}